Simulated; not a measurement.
{"formula": "ZrS2", "space_group": "R-3m", "property": "point defect", "of": {"defect": "interstitial S"}, "method": {"name": "r²SCAN+rVV10 supercell at one k-point, searched from several starting structures in PBEsol, corrected for its size, and set against HSE06's band edges", "program": "VASP 6.6.1, with our DFT code for the band edges and the permittivity, and pydefect 0.10.1 for the correction"}, "notes": ["Charges from 0 to −2 were calculated, in a supercell of 48 atoms whose images lie 9.7 Å apart. There, at one mean-value k-point, away from Γ, VASP relaxed eleven defect structures with PBEsol, and then, with r²SCAN+rVV10, the best at each charge that the defect held. A relaxation stops, often at its first step in the second functional, once it is predicted to gain under 4 meV more in the first or 8 meV in the second, and that gain is counted. One that runs out of steps may have up to 50 meV left. The size correction (after Kumagai and Oba) uses a static permittivity of 6 to 43 by axis.", "The remaining notes are on the crystal's structure and ground state.", "The gap in r²SCAN+rVV10 is typically 20 to 30% too narrow, by our tests."], "caution": "Some of these results are doubtful; see the notes after them.", "values": {"host_band_gap_eV": 1.63, "stable_charges": [0, -2], "further_charges_may_be_stable": true, "transition_levels": [{"charges": "0/-2", "above_valence_band_eV": 1.59, "below_conduction_band_eV": 0.04}], "formation_energy_with_fermi_level_at_valence_band_top_eV": {"0": 1.27, "-1": 3.47, "-2": 4.45}, "formation_energy_with_fermi_level_in_mid_gap_eV": 1.27, "growth_for_these_energies": {"favours_the_defect": "most", "chemical_potentials_from_elements_at_0_K_eV": {"S": -0.38}, "in_equilibrium_with": ["solid ZrS₃ from the Materials Project"]}, "opposite_growth": {"chemical_potentials_from_elements_at_0_K_eV": {"S": -1.27}, "in_equilibrium_with": ["solid Zr₅S₈ (structure by analogy)"], "adds_to_formation_energy_eV": 0.89}}, "structure": {"cell": {"a": 3.676, "c": 35.553}, "sites": [["Zr", "6c", 0, 0, 0.0824], ["S", "6c", 0, 0, 0.2104], ["S", "6c", 0, 0, 0.3752]], "relaxed_in": "r²SCAN+rVV10", "starting_structure": "a calculated one from the Alexandria database"}, "ground_state": {"method": "r²SCAN+rVV10", "program": "our DFT code", "energy_above_hull_meV_per_atom": 0, "magnetic_order": "none"}, "notes_on_the_results": {"notes": ["Aligned by the mean electrostatic potential, HSE06's valence-band top lies 0.31 eV below r²SCAN+rVV10's, and its conduction-band bottom 0.19 eV above r²SCAN+rVV10's, whose gap is 1.13 eV with the supercell's settings. Unless it is said below, a deep level stays put while those edges move, so its depth changes by that edge's shift.", "The level (0/−2) takes more than one electron at once (negative U), and there the charge −1 lies 0.61 eV higher.", "At a charge of −2, it has 3 Zr at 2.56 Å and 3 S at 2.65 to 2.69 Å. At a charge of 0, it has 1 S at 2.06 Å, and one S atom has moved 0.9 Å away from it.", "From its element at 0 K, whatever else that would form, it costs 0.38 eV less.", "At a charge of 0 and −2 at least one starting structure didn't settle, or rearranged the whole cell, and is left out. No run was made at a positive charge, since the search stops where PBEsol shows no level of the defect's own for more holes, so such a state isn't ruled out. That near the conduction-band bottom, and at so high a charge, (0/−2) may not lie in the gap at all, given the error of the correction for the cell's size. Not every starting structure settled in the search for a distortion that traps a hole at a charge of −2, so a lower state at a charge of −1 may have been missed.", "The level (0/−2) lies inside r²SCAN's own conduction band, and would leave the gap if it moved with that edge to HSE06's. Only its likeliest places were calculated, so a lower one may have been missed. Only the nearest neighbours are listed, so longer bonds may be left out."], "on_the_method": {"known_error": "This sort of defect wasn't checked systematically, but donors' levels deeper than 0.1 eV were 0.4 eV from measured ones on average, and anion vacancies' 0.6 eV; formation energies were 0.5 eV off for Schottky and Frenkel pairs, nearly all in halides, and a like calculation of neutral oxygen vacancies was 0.8 eV off."}}, "run_times": {"this_property": ["Our DFT code, r²SCAN single point, 2 runs (6 atoms): 6 s (100 k-points) and 7 s (338 k-points) on 4 vCPUs (AMD EPYC).", "Our DFT code, r²SCAN single point with band energies, 3 runs (6 atoms, 100 k-points): from 5 s (bands at 8 k-points) to 9 s (bands at 61 k-points) on 4 vCPUs (AMD EPYC), summing to 20 s.", "Our DFT code, HSE06 single point with band energies, 2 runs (6 atoms, 121 k-points): 61 s (bands at 1 k-point) and 64 s (bands at 2 k-points) on 16 vCPUs (Intel Xeon).", "Our DFT code, r²SCAN single point with band energies (6 atoms, 128 k-points, bands at 4 k-points): 9 s on 4 vCPUs (Intel Xeon).", "Our DFT code, r²SCAN DFPT Γ-point phonons, permittivity and Born charges with their ground state (6 atoms, 121 k-points, 392-point k-mesh for the density and further k-points of its own for the field's response): 33 s on 16 vCPUs (Intel Xeon).", "pydefect, finite-size charge corrections, 7 runs: 2 to 3 s each on 4 vCPUs (Intel Xeon), summing to 16 s.", "Its runs, timed or not, include those on the perfect crystal, and any on an element, but not those behind its hull of competing phases."]}}